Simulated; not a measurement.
{"formula": "K3TbGe3O8(OH)2", "space_group": "Pnma", "property": "orbital make-up of the electronic states", "method": {"name": "r²SCAN, with Löwdin's projections of the states", "program": "our DFT code", "known_error": "In our tests on 61 crystals, our DFT code and VASP agreed within 0.05 eV on a centre and 1 point on a share nine times in ten, but another choice of orbitals often changes a share by 10 to 60% of itself, and typically moves a centre by 0.1 eV, or by 0.3 for an early metal's d and 0.7 for a metal's p."}, "notes": ["Our DFT code projects the states on free atoms' orbitals, made orthogonal by Löwdin's method, and our own script averages over energy, so counts and shares are approximate.", "A shell's centre is the mean energy of the middle 80% of its filled states, over all its element's atoms, and its marks are the means around their 10% and 90% points. Its count includes its share of the bonds, so a formally empty shell has one too.", "What a shell has below the lowest energy that is counted, as in the 2s bands of N, O and F, is left out, so its count can be short.", "Energies are from the valence-band top, and states are counted down to −12 eV, or −17 for K 3p and Ge 4s. A shell may have gaps between its marks, so its centre is a mean and needn't be a level. Weight in a distant band can pull a mark far out, and the centre too.", "The shares of the highest filled and the lowest empty state are means over any states that are degenerate with them. Those within 0.3 eV can differ, since a flatter band nearby can outweigh that state.", "The d shell of Tb is wide enough to take in part of the neighbours' states, so its weight in the filled states can be too high.", "The remaining notes are on the crystal's structure and ground state.", "Tb is calculated as trivalent, with its 4f electrons held in the core, so their moment and levels are left out. Its PAW file is pslibrary's, regenerated with an added f projector that was set by agreement with VASP.", "Tb's filled 4f level can really lie above the anions' bands, and narrow the gap greatly.", "The gap in r²SCAN is usually too narrow, unless a real 4f level lies inside it."], "caution": "Some of these results are doubtful; see the notes after them.", "structure": {"cell": {"a": 13.702, "b": 13.609, "c": 6.052}, "sites": [["K", "4c", 0.1292, 0.25, 0.0802], ["K", "8d", 0.1324, 0.0177, 0.4134], ["Tb", "4c", 0.4581, 0.25, 0.9147], ["Ge", "4c", 0.2447, 0.25, 0.5891], ["Ge", "8d", 0.0992, 0.599, 0.9112], ["O", "4c", 0.1198, 0.25, 0.5782], ["O", "4c", 0.2968, 0.25, 0.8465], ["O", "8d", 0.0324, 0.6298, 0.1448], ["O", "8d", 0.04, 0.6269, 0.6677], ["O", "8d", 0.131, 0.029, 0.9147], ["O", "8d", 0.2195, 0.6473, 0.9228], ["H", "8d", 0.0711, 0.0687, 0.8832]], "relaxed_in": "r²SCAN", "starting_structure": "a calculated one from the Materials Project"}, "values": {"filled_shells": {"K 3p": {"electrons_per_atom": 6.0, "centre_eV": -11.33, "lower_mark_eV": -11.5, "upper_mark_eV": -11.2}, "Tb 5d": {"electrons_per_atom": 1.2, "centre_eV": -1.93, "lower_mark_eV": -4.5, "upper_mark_eV": -0.6}, "Ge 4s": {"electrons_per_atom": 0.6, "centre_eV": -6.6, "lower_mark_eV": -11.5, "upper_mark_eV": -4.7}, "Ge 4p": {"electrons_per_atom": 1.0, "centre_eV": -3.37, "lower_mark_eV": -5.7, "upper_mark_eV": -1.6}, "O 2p": {"electrons_per_atom": 5.0, "centre_eV": -1.71, "lower_mark_eV": -5.1, "upper_mark_eV": -0.2}, "H 1s": {"electrons_per_atom": 0.3, "centre_eV": -5.61, "lower_mark_eV": -7.4, "upper_mark_eV": -3.8}}, "shares_within_0.3_eV_of_the_valence_band_top_percent": {"O 2p": 97, "Ge 4p": 1, "the rest": 2}, "shares_within_0.3_eV_of_the_conduction_band_bottom_percent": {"Ge 4s": 12, "O 2p": 11, "H 1s": 2, "Ge 4p": 1, "the rest": 74}, "shares_of_the_highest_filled_state_percent": {"O 2p": 97, "the rest": 2}, "shares_of_the_lowest_empty_state_percent": {"Ge 4s": 11, "O 2p": 8, "H 1s": 1, "Ge 4p": 1, "the rest": 78}}, "ground_state": {"method": "r²SCAN", "program": "our DFT code", "energy_above_hull_meV_per_atom": 0, "magnetic_order_without_4f_moments": "none"}, "notes_on_the_results": {"notes": ["The highest energy at which K 3p holds most of the states is −11.17 eV, and the next band begins 3.40 eV above that.", "The rest of the states lies in shells that aren't named, such as most elements' outer s, or in no orbital, as between the atoms. At the conduction-band bottom it is so large that the named shells are a poor description. Most metals' empty p shells aren't projected on, so their neighbours' counts and shares take in part of that weight."]}, "run_times": {"this_property": ["Our DFT code, r²SCAN single point with density of states (76 atoms, 36 k-points, 144-point k-mesh for the density of states): 9.7 min on 16 vCPUs (Intel Xeon)."]}}